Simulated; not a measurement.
{"formula": "ZrTi2Ge", "space_group": "Cmcm", "property": "magnetic ground state among collinear orders", "method": {"name": "r²SCAN", "program": "dft", "known_error": "On metals with no moment on V to Ni or in an f shell in our tests, it told rightly whether a magnet has a net moment or is an antiferromagnet in 4 of 7, gave moments to 7 of 18 that have no magnetic order, and made weak magnets' moments several times too large. Its competing phases and elements may have used any of our builds. Put on one zero, their energies agreed within 0.13 meV per atom in nine of ten, but about one magnetic run in fifty ended in another state."}, "notes": ["The moments are spins alone, and a site's is that within a sphere whose radius is about 0.4 of its atom's shortest bond.", "A label such as Ti1 counts that element's sites, in the structure's order."], "caution": "Some of these results are doubtful; see the notes after them.", "structure": {"cell": {"a": 3.853, "b": 19.504, "c": 3.843}, "sites": [["Zr", "4c", 0, 0.1962, 0.25], ["Ti", "4c", 0, 0.5566, 0.25], ["Ti", "4c", 0, 0.9419, 0.25], ["Ge", "4c", 0, 0.341, 0.25]], "relaxed_in": "r²SCAN", "starting_structure": "a calculated one from the Alexandria database"}, "values": {"magnetic_order": "antiferromagnetic", "kind_of_order_is_decided_in_this_method": true, "net_moment_μB_per_formula_unit": 0.0, "site_moments_μB": {"Ti1": [0.61, -0.61], "Ti2": [0.53, -0.53]}, "list_of_orders": [{"order": "spins opposed in all of the Ti1–Ti1 pairs at 2.84 Å (0.5 μB on only half of the Ti)", "energy_meV_per_magnetic_atom": -6.3}, {"order": "the ground state's order (spins opposed in none of the Ti1–Ti2 pairs at 2.73 Å, all of the Ti1–Ti1 pairs at 2.84 Å, all of the Ti1–Ti2 pairs at 2.86 Å, all of the Ti2–Ti2 pairs at 2.89 Å and none of the Ti1–Ti2 pairs at 7.53 Å)", "energy_meV_per_magnetic_atom": -5.0}, {"order": "spins opposed in all of the Ti2–Ti2 pairs at 2.89 Å (0.5 μB on only half of the Ti)", "energy_meV_per_magnetic_atom": -4.9}, {"order": "no moments", "energy_meV_per_magnetic_atom": 0}]}, "ground_state": {"method": "r²SCAN", "program": "dft", "energy_above_hull_meV_per_atom": 4}, "notes_on_the_results": {"notes": ["By their coarse meshes of k-points, the list's energies can be several meV off.", "Spins are parallel out to 2.72 Å, and opposed in all of the Ti1–Ti1 pairs at 2.93 Å and in all of the Ti1–Ti2 pairs at 2.95 Å. The spins form (010) layers 2.2 to 7.5 Å apart, two up and two down. Only some starts reach its moments, and DFT often gives such a metal moments that the real one lacks, so this one's may not be real.", "This is the lowest state found from 23 collinear starts. The list's distances and energies, per Ti, are from rougher runs with fewer k-points, on the structure relaxed from parallel spins. With the two compared states relaxed and with the full k-points, this state lies 12.5 meV per Ti below the state without moments. The order that is lowest in the list has no final run to set against this one, so the pattern of the opposed spins is in doubt. The list leaves out further states, from −4.7 up."]}}